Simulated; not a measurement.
{"title": "On SrF₂(111), one Sr atom takes 2 HCOO in exchange for the surface's halide", "sort": "ligand exchange", "process": "A model of a step in thermal atomic layer etching. Materials and reagents are varied systematically, so this pair needn't be a known or workable etch.", "surface": "SrF₂(111). The reacting atom is one of the top Sr atoms, chosen for its low coordination. It starts with 7 F as neighbours, of which no F is terminal.", "notation": "Each energy is that of its equation's right side less the left, so it's negative where energy is released. What isn't in square brackets is a gas.", "series": [{"series": "On fluorides and fluorinated surfaces, a metal atom takes 2 HCOO in exchange for the surface's halide", "what_changes": "the surface", "here": "SrF₂(111)"}, {"series": "On the (111) face of a fluorite difluoride, a metal atom takes 2 HCOO in exchange for the surface's halide", "what_changes": "the compound", "here": "SrF₂"}, {"series": "On SrF₂(111), one Sr atom takes 2 of an anionic ligand in exchange for the surface's halide", "what_changes": "the ligand", "here": "HCOO"}, {"series": "On SrF₂(111), one Sr atom takes one HCOO after another", "what_changes": "their number", "here": 2}, {"series": "On fluorides and fluorinated surfaces, a metal atom takes as many HCOO as its valence", "what_changes": "the surface", "here": "SrF₂(111)"}], "method": {"slab": "The slab was cut from the crystal, at r²SCAN+rVV10's lattice, as a stoichiometric and nonpolar one whose ending the learned potential PET-MAD chose. Both its sides were relaxed in r²SCAN+rVV10 before its lowest atoms were held. For this record DFT relaxed all but the 18 held atoms of the slab's 81 (Sr₂₇F₅₄), in a periodic cell of 12.23 by 12.23 Å at 60° (1.29 nm²) that is 27.5 Å high.", "dft": "Plane-wave PAW DFT in our DFT code, with a cutoff of 570 eV (around which the plane waves fade out), the Γ point alone, Gaussian smearing of 0.02 eV and a dipole correction. Each gas is one molecule in a box, at the same cutoff. Structures were converged on r²SCAN+rVV10's own forces, to 0.03 eV/Å unless a doubt says otherwise, by our optimiser, in which a learned potential only chooses the next point. Each energy is then a single point with a search for lower electronic states, magnetic ones included. The values in HSE06-D3(BJ), rev-vdW-DF2, RPBE and ωB97M-V are such single points on r²SCAN+rVV10's structures, and not those methods' own minima or saddles. RPBE has no dispersion term, so can put a state that dispersion binds, as it does a large adsorbed molecule, far too high.", "search": "Each changed surface was searched with the potential PET-MAD-S 1.6, learned from r²SCAN without spin, with D3(BJ) added, in 144 to 480 relaxations from random starts, short hot dynamics, ligands placed anew and hops of anions. Only forms in which every ligand is whole and bonded to the reacting atom, and no other metal atom has moved by over 1.6 Å, were counted. Those counts include a deeper search, from new starts and with more moves of anions, for the surface with 2 HCOO on its Sr atom and 2 F fewer and the surface without its Sr atom and 2 F. The vacancy was also searched without the limit on moves, which gained 0.1 eV at most. Molecules' shapes and spins were searched with the learned potential OrbMol-v2. DFT relaxed the lowest one or few of each, and its own lowest is given. A lower form may exist.", "crystal": "The bulk crystal is SrF₂ in the space group Fm-3m, relaxed in r²SCAN+rVV10, with a 6×6×6 mesh of k-points."}, "known_errors": ["This sort missed our check against the temperatures at which chlorosilanes and TiCl₄ begin to etch fluoride powders, which tests only an order. Over 17 cases, the energy of an atom's whole removal from one flat face in r²SCAN+rVV10 put 28 of 38 like pairs (74%) in the measured order, where the mark was 75% and chance gives 50%. Those cases rest on seven slabs, and no other ligand or sort of surface was tested.", "A search with twice the effort and another seed led DFT to a form of one of the changed surfaces over 0.1 eV lower in 11 of 46 repeated cases (by up to 1.33 eV). Those repeats were made without any deeper search. On halides, slabs with 1.5 to 2.1 times the atoms changed 12 cases' energies by 0.076 eV on average (2.1% of their mean size), and by at most 0.22. VASP, on the same structures and where it found the same total moments, changed 26 cases' energies by 0.035 eV on average (1.3% of their mean size), and by at most 0.18. A finer k-mesh changed 24 cases' energies by 0.007 eV on average (0.2% of their mean size), and by at most 0.08.", "With two or more ligands on the atom, one search alone can miss a far lower form. ", "Molecules and crystals passed our check of the changes between like cases, against measured or tabulated enthalpies, which include the vibrations that these energies lack. r²SCAN+rVV10's mean errors, with their shares of the enthalpies' mean size, were 0.17 eV (5%) for 19 sublimations of halides, 0.10 eV (9%) for 13 gaseous dimers and adducts, 0.31 eV (33%) for 9 gas reactions that each exchange two to four F for Cl (half of it from InF₃ alone) and 0.33 eV (35%) for 4 reactions that form gaseous acetylacetonates. In the first two groups its values mostly lie above the enthalpies. On r²SCAN+rVV10's structures the four shares were 4, 8, 50 and 52% in HSE06-D3(BJ); 11, 10, 39 and 46% in rev-vdW-DF2; 43, 42, 41 and 53% in RPBE; 4, 5, 35 and 24% in ωB97M-V.", "Energies are electronic ones, extrapolated to no smearing, with no zero-point, thermal or entropy terms and no spin–orbit coupling. They hold for this slab and coverage, and the slab's size wasn't varied for this case.", "These are differences between minima. No barrier was calculated, nor any decomposition of the ligands, and each gas is the one written molecule, though some would condense or form larger ones."], "values": [{"quantity": "energy to take up the last ligand from its acid", "definition": "[the surface with 1 HCOO on its Sr atom and 1 F fewer] + HCOOH → [the surface with 2 HCOO on its Sr atom and 2 F fewer] + HF", "eV": {"r²SCAN+rVV10": 0.14, "HSE06-D3(BJ)": 0.08, "rev-vdW-DF2": 0.19, "RPBE": 0.47, "ωB97M-V": 0.11}, "agreement": "The 4 methods with dispersion agree on the sign, and span 0.11 eV, or 79% of r²SCAN+rVV10's value. RPBE, without dispersion, has the same sign as r²SCAN+rVV10."}, {"quantity": "energy for the atom to leave with its ligands", "definition": "[the surface with 2 HCOO on its Sr atom and 2 F fewer] → [the surface without its Sr atom and 2 F] + Sr(HCOO)₂", "eV": {"r²SCAN+rVV10": 5.66, "HSE06-D3(BJ)": 5.63, "rev-vdW-DF2": 5.16, "RPBE": 3.63, "ωB97M-V": 5.73}, "agreement": "The 4 methods with dispersion agree on the sign, and span 0.57 eV, or 10% of r²SCAN+rVV10's value. RPBE, without dispersion, has the same sign as r²SCAN+rVV10."}, {"quantity": "energy for the atom to leave as its plain halide", "definition": "[the starting surface] → [the surface without its Sr atom and 2 F] + SrF₂", "eV": {"r²SCAN+rVV10": 6.8, "HSE06-D3(BJ)": 6.65, "rev-vdW-DF2": 6.22, "RPBE": 5.05, "ωB97M-V": 6.88}, "agreement": "The 4 methods with dispersion agree on the sign, and span 0.66 eV, or 10% of r²SCAN+rVV10's value. RPBE, without dispersion, has the same sign as r²SCAN+rVV10."}, {"quantity": "energy of the whole removal from this site", "definition": "[the starting surface] + 2 HCOOH → [the surface without its Sr atom and 2 F] + Sr(HCOO)₂ + 2 HF", "eV": {"r²SCAN+rVV10": 5.98, "HSE06-D3(BJ)": 5.81, "rev-vdW-DF2": 5.56, "RPBE": 4.53, "ωB97M-V": 6.0}, "agreement": "The 4 methods with dispersion agree on the sign, and span 0.44 eV, or 7% of r²SCAN+rVV10's value. RPBE, without dispersion, has the same sign as r²SCAN+rVV10."}, {"quantity": "energy of the whole removal from the bulk crystal", "definition": "[one Sr atom's share of the bulk crystal] + 2 HCOOH → Sr(HCOO)₂ + 2 HF", "eV": {"r²SCAN+rVV10": 3.83, "HSE06-D3(BJ)": 3.74, "rev-vdW-DF2": 3.54, "RPBE": 2.77, "ωB97M-V": 3.76}, "agreement": "The 4 methods with dispersion agree on the sign, and span 0.29 eV, or 8% of r²SCAN+rVV10's value. RPBE, without dispersion, has the same sign as r²SCAN+rVV10."}], "states": {"about": "All of these are r²SCAN+rVV10's, unless a key names another method. An atom's number is its place in the cell, and a bonded neighbour is any atom within about 1.3 times the sum of the covalent radii. A slab's gap and edges are those of the whole thin slab at its k-points, surface states and underside included, so they aren't the material's own. Where a molecule has no bound empty level, its LUMO is a state of its box. The dipole is the whole cell's, and is positive where its positive end is on top. Numbers differ from state to state. Positions are those of the reacting atom, its ligands and their bonded neighbours, or of the atoms around a vacancy, with the vacuum along +z.", "each": [{"state": "the starting surface", "formula": "Sr₂₇F₅₄", "bonded_neighbours_Å": {"Sr21": "F45 2.47, F70 2.49, F71 2.49, F65 2.49, F43 2.50, F63 2.50, F44 2.50"}, "bonds_that_tie_it_to_the_surface_Å": {"Sr21": [2.47, 2.49, 2.49, 2.49, 2.5, 2.5, 2.5]}, "bader_charges_e": {"Sr21": 1.72}, "gap_eV": {"r²SCAN+rVV10": 7.2, "HSE06-D3(BJ)": 8.32}, "band_edges_from_the_vacuum_eV": {"r²SCAN+rVV10": {"highest_filled": -8.15, "lowest_empty": -0.95}, "HSE06-D3(BJ)": {"highest_filled": -9.22, "lowest_empty": -0.9}}, "dipole_e_Å": 0.0, "positions_Å": "Sr21 10.19 3.53 13.45; F43 10.19 1.17 12.61; F44 12.23 4.70 12.61; F45 10.19 3.53 10.98; F63 8.15 4.70 12.61; F65 12.23 2.35 14.26; F70 10.19 5.88 14.25; F71 8.15 2.35 14.26"}, {"state": "the surface with 1 HCOO on its Sr atom and 1 F fewer", "formula": "Sr₂₇CHO₂F₅₃", "other_starts_relaxed_by_dft_lie_higher_by_eV": [0.0, 0.0, 0.0], "bonded_neighbours_Å": {"Sr21": "F69 2.46, F70 2.46, F63 2.46, F44 2.51, F43 2.51, F45 2.54, O83 2.56, O81 3.03, C82 3.13"}, "bonds_that_tie_it_to_the_surface_Å": {"Sr21": [2.46, 2.46, 2.46, 2.51, 2.51, 2.54]}, "ligands'_bonds_to_metal_atoms_Å": ["HCOO: O81–Sr21 3.03, O81–Sr25 2.60, O81–Sr27 2.60, O83–Sr21 2.56"], "rise_from_its_starting_place_Å": 0.06, "bader_charges_e": {"Sr21": 1.71, "O81": -1.35, "O83": -1.27, "sum over the ligands": -0.86}, "gap_eV": {"r²SCAN+rVV10": 5.75, "HSE06-D3(BJ)": 6.73}, "dipole_e_Å": -0.17}, {"state": "the surface with 2 HCOO on its Sr atom and 2 F fewer", "formula": "Sr₂₇C₂H₂O₄F₅₂", "other_starts_relaxed_by_dft_lie_higher_by_eV": [0.05, 0.06, 0.06], "bonded_neighbours_Å": {"Sr21": "F69 2.43, F43 2.45, F68 2.47, F44 2.50, F45 2.52, O84 2.56, O80 2.60, O86 3.00, C85 3.12"}, "bonds_that_tie_it_to_the_surface_Å": {"Sr21": [2.43, 2.45, 2.47, 2.5, 2.52]}, "ligands'_bonds_to_metal_atoms_Å": ["HCOO: O80–Sr21 2.60, O80–Sr25 2.89, O80–Sr27 2.53, C81–Sr25 3.07, O82–Sr25 2.56", "HCOO: O84–Sr21 2.56, O86–Sr20 2.60, O86–Sr21 3.00, O86–Sr22 2.60"], "rise_from_its_starting_place_Å": 0.04, "bader_charges_e": {"Sr21": 1.71, "O80": -1.35, "O82": -1.27, "O84": -1.27, "O86": -1.35, "sum over the ligands": -1.72}, "gap_eV": {"r²SCAN+rVV10": 5.54, "HSE06-D3(BJ)": 6.5}, "band_edges_from_the_vacuum_eV": {"r²SCAN+rVV10": {"highest_filled": -6.87, "lowest_empty": -1.33}, "HSE06-D3(BJ)": {"highest_filled": -7.78, "lowest_empty": -1.28}}, "dipole_e_Å": -0.31, "positions_Å": "Sr20 8.12 7.10 13.43; Sr21 10.13 3.43 13.49; Sr22 12.27 7.10 13.44; Sr25 14.33 3.58 13.53; Sr27 12.21 -0.07 13.43; F43 10.22 1.16 12.59; F44 12.15 4.68 12.72; F45 10.18 3.51 10.97; F68 8.22 4.75 12.65; F69 8.10 2.30 14.19; O80 12.08 2.15 14.64; C81 12.52 2.55 15.79; O82 13.52 3.27 15.93; H83 11.96 2.22 16.67; O84 10.14 4.30 15.90; C85 10.20 5.53 15.81; O86 10.19 6.18 14.70; H87 10.28 6.13 16.73"}, {"state": "HCOOH", "formula": "CH₂O₂", "bonded_neighbours_Å": {"H1": "O2 0.97"}, "bader_charges_e": {"H1": 0.59, "O4": -1.21}}, {"state": "HF", "formula": "HF", "bonded_neighbours_Å": {"H1": "F2 0.92"}, "bader_charges_e": {"H1": 0.72, "F2": -0.72}}, {"state": "the surface without its Sr atom and 2 F", "formula": "Sr₂₆F₅₂", "other_starts_relaxed_by_dft_lie_higher_by_eV": [0.28, 0.48], "bonded_neighbours_Å": {"F62": "Sr20 2.35, Sr19 2.44, Sr18 2.46", "F42": "Sr26 2.36, Sr23 2.44, Sr8 2.46", "F43": "Sr21 2.41, Sr24 2.41, Sr9 2.51", "F44": "Sr9 2.38, Sr18 2.38, Sr8 2.38", "F68": "Sr19 2.34, Sr23 2.34", "Sr20": "F62 2.35, F50 2.39, F51 2.41, F69 2.43, F52 2.46, F65 2.49", "Sr26": "F42 2.36, F50 2.38, F53 2.41, F63 2.43, F56 2.46, F65 2.48", "Sr24": "F58 2.36, F61 2.40, F43 2.41, F67 2.44, F56 2.46, F64 2.47"}, "gap_eV": {"r²SCAN+rVV10": 5.98, "HSE06-D3(BJ)": 7.01}, "dipole_e_Å": 0.24, "positions_Å": "Sr20 8.00 7.05 13.36; Sr24 8.29 14.25 13.37; Sr26 6.03 10.44 13.36; F42 4.12 11.61 12.62; F43 6.28 15.40 12.67; F44 10.20 3.54 10.73; F62 8.04 4.81 12.62; F68 7.66 2.07 14.63"}, {"state": "Sr(HCOO)₂", "formula": "SrC₂H₂O₄", "bonded_neighbours_Å": {"Sr1": "O4 2.44, O6 2.44, O8 2.44, O2 2.44, C7 2.76, C3 2.76"}, "bader_charges_e": {"Sr1": 1.71, "O2": -1.3, "O4": -1.3, "O6": -1.3, "O8": -1.3}, "homo_lumo_gap_eV": {"r²SCAN+rVV10": 5.59, "HSE06-D3(BJ)": 6.27}, "positions_Å": "Sr1 8.52 8.51 8.00; O2 10.28 7.99 6.40; C3 10.14 6.76 6.62; O4 9.31 6.28 7.44; H5 10.79 6.06 6.07; O6 6.47 9.81 8.26; C7 6.87 10.25 9.38; O8 7.98 9.94 9.90; H9 6.21 10.94 9.93"}, {"state": "SrF₂", "formula": "SrF₂", "bonded_neighbours_Å": {"Sr1": "F3 2.11, F2 2.11"}, "bader_charges_e": {"Sr1": 1.68, "F3": -0.84}}]}, "run_times": ["r²SCAN+rVV10 relaxation in our DFT code, with the learned potential PET-MAD choosing the steps, 15 runs (78 to 87 atoms): 25 to 251 s each on 16 vCPUs (AMD EPYC, Intel Xeon).", "r²SCAN+rVV10 single point in our DFT code, with a search for lower electronic states, 15 runs (78 to 87 atoms): 33 to 219 s each on 16 vCPUs (AMD EPYC, AMD EPYC 9755, Intel Xeon).", "search for low forms with the learned potential PET-MAD and D3(BJ), 7 runs (78 to 87 atoms): 1,191 to 2,594 s each on 16 vCPUs (AMD EPYC, Intel Xeon).", "search for low forms with the learned potential PET-MAD and D3(BJ) (81 atoms): 1,567 s on 32 vCPUs (AMD EPYC).", "rev-vdW-DF2 single point in our DFT code, with a search for lower electronic states, 5 runs (78 to 87 atoms): 29 to 90 s each on 16 vCPUs (AMD EPYC, Intel Xeon, Intel Xeon Platinum 8488C).", "RPBE single point in our DFT code, with a search for lower electronic states, 5 runs (78 to 87 atoms): 20 to 53 s each on 16 vCPUs (AMD EPYC, AMD EPYC 9755, Intel Xeon).", "HSE06-D3(BJ) single point in our DFT code, with a search for lower electronic states, 3 runs (78 to 81 atoms): 13 to 14 s each on one H200.", "ωB97M-V single point in our DFT code, with a search for lower electronic states, 2 runs (78 to 81 atoms): 20 to 23 s each on one H200.", "HSE06-D3(BJ) single point in our DFT code, with a search for lower electronic states, 2 runs (84 to 87 atoms): 14 to 16 s each on one H100.", "ωB97M-V single point in our DFT code, with a search for lower electronic states, 3 runs (78 to 87 atoms): 22 to 39 s each on one H100.", "search for a molecule's low forms with the learned potential OrbMol-v2, 4 runs (2 to 9 atoms): 8 to 18 s each on 8 vCPUs (AMD EPYC, Intel Xeon).", "r²SCAN+rVV10 relaxation of a molecule in our DFT code, with the learned potential OrbMol-v2 choosing the steps, 4 runs (2 to 9 atoms): 12 to 31 s each on 16 vCPUs (AMD EPYC).", "r²SCAN+rVV10 single point of a molecule in our DFT code, with a search for lower electronic states, 4 runs (2 to 9 atoms): 29 to 83 s each on 8 vCPUs (AMD EPYC, Intel Xeon).", "rev-vdW-DF2 single point of a molecule in our DFT code, with a search for lower electronic states, 4 runs (2 to 9 atoms): 18 to 52 s each on 8 vCPUs (AMD EPYC, AMD EPYC 9755).", "RPBE single point of a molecule in our DFT code, with a search for lower electronic states, 4 runs (2 to 9 atoms): 9 to 25 s each on 8 vCPUs (AMD EPYC, AMD EPYC 9755).", "HSE06-D3(BJ) single point of a molecule in our DFT code, with a search for lower electronic states, 3 runs (2 to 5 atoms): 19 to 28 s each on 8 vCPUs (AMD EPYC).", "ωB97M-V single point of a molecule in our DFT code, with a search for lower electronic states, 3 runs (2 to 5 atoms): 66 to 75 s each on 8 vCPUs (AMD EPYC).", "HSE06-D3(BJ) single point of a molecule in our DFT code, with a search for lower electronic states (9 atoms): 52 s on 16 vCPUs (AMD EPYC 9755).", "ωB97M-V single point of a molecule in our DFT code, with a search for lower electronic states (9 atoms): 209 s on 16 vCPUs (Intel Xeon 6975P-C).", "r²SCAN+rVV10 single point of the bulk crystal in our DFT code, with a search for lower electronic states (3 atoms): 4 s on 16 vCPUs (AMD EPYC).", "rev-vdW-DF2 single point of the bulk crystal in our DFT code, with a search for lower electronic states (3 atoms): 4 s on 16 vCPUs (AMD EPYC).", "RPBE single point of the bulk crystal in our DFT code, with a search for lower electronic states (3 atoms): 3 s on 16 vCPUs (AMD EPYC).", "HSE06-D3(BJ) single point of the bulk crystal in our DFT code, with a search for lower electronic states (3 atoms): 30 s on 16 vCPUs (AMD EPYC).", "ωB97M-V single point of the bulk crystal in our DFT code, with a search for lower electronic states (3 atoms): 18 s on one H200."]}